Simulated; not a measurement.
{"series": "Ions by the loss of SMe from Al(SMe)X2, in the gas", "what_changes": "the ligand X", "about": "These values are gathered from the members' own records, and the series may have further members that aren't given here. A pair of members is compared in the methods that have both. The methods disagree on it if two put it in opposite orders, each by more than any stated margin, and it's otherwise too close to tell if one is within that margin. Signs are counted likewise. A percentage is null where the mean size is within the margin. Agreement between methods doesn't show that they're right.", "quantities": [{"quantity": "the threshold at 0 K of dissociative attachment, with the electron on what is lost, in eV", "methods_and_checks": ["A threshold is the least energy that an electron has to bring for the parts at rest, with no barrier or resonance calculated, and a negative one means that the step gives out energy. Single points in PySCF, in a triple-zeta basis with diffuse functions (quadruple zeta for CCSD(T)), on ωB97X-D3(BJ) structures, with a shared spin–orbit shift and, unless the value is vertical, zero-point energy. A member may never have been made. Each ion has the lowest form that any start reached. Other isomers weren't searched for, and may lie lower. Thresholds of attachment aren't checked against measurements."], "members": [{"member": "e⁻ + AlH2(SMe) → AlH2 + SMe⁻ (X = H)", "ωB97M-V": 2.14, "PBE0-D3(BJ)": 2.06, "r²SCAN-D4": 2.03, "B2GP-PLYP-D3(BJ)": 2.13, "CCSD(T)": 2.1}, {"member": "e⁻ + AlMe2(SMe) → AlMe2 + SMe⁻ (X = Me)", "ωB97M-V": 2.21, "PBE0-D3(BJ)": 2.11, "r²SCAN-D4": 2.08, "B2GP-PLYP-D3(BJ)": 2.18, "CCSD(T)": 2.17}, {"member": "e⁻ + AlCl2(SMe) → AlCl2 + SMe⁻ (X = Cl)", "ωB97M-V": 2.03, "PBE0-D3(BJ)": 1.96, "r²SCAN-D4": 1.92, "B2GP-PLYP-D3(BJ)": 2.02, "CCSD(T)": 2.01}], "agreement": {"margin": 0.05, "all methods": {"on_each_member's_sign": {"agree": 3, "disagree": 0}, "on_each_pair's_order": {"agree": 2, "disagree": 0, "too_close_to_tell": 1}}, "PBE0-D3(BJ) against ωB97M-V": {"on_each_member's_sign": {"agree": 3, "disagree": 0}, "on_each_pair's_order": {"agree": 2, "disagree": 0, "too_close_to_tell": 1}, "mean_difference": -0.0833, "mean_absolute_difference_as_percent_of_the_mean_size": 3.9, "mean_absolute_difference_in_changes_between_members_as_percent_of_their_mean_size": 16.7}, "r²SCAN-D4 against ωB97M-V": {"on_each_member's_sign": {"agree": 3, "disagree": 0}, "on_each_pair's_order": {"agree": 2, "disagree": 0, "too_close_to_tell": 1}, "mean_difference": -0.117, "mean_absolute_difference_as_percent_of_the_mean_size": 5.5, "mean_absolute_difference_in_changes_between_members_as_percent_of_their_mean_size": 11.1}, "B2GP-PLYP-D3(BJ) against ωB97M-V": {"on_each_member's_sign": {"agree": 3, "disagree": 0}, "on_each_pair's_order": {"agree": 2, "disagree": 0, "too_close_to_tell": 1}, "mean_difference": -0.0167, "mean_absolute_difference_as_percent_of_the_mean_size": 0.8, "mean_absolute_difference_in_changes_between_members_as_percent_of_their_mean_size": 11.1}, "CCSD(T) against ωB97M-V": {"on_each_member's_sign": {"agree": 3, "disagree": 0}, "on_each_pair's_order": {"agree": 3, "disagree": 0}, "mean_difference": -0.0333, "mean_absolute_difference_as_percent_of_the_mean_size": 1.6, "mean_absolute_difference_in_changes_between_members_as_percent_of_their_mean_size": 11.1}}}, {"quantity": "the threshold at 0 K of dissociative ionisation, in eV", "methods_and_checks": ["A threshold is the least energy that an electron has to bring for the parts at rest, with no barrier or resonance calculated, and a negative one means that the step gives out energy. Single points in PySCF, in a triple-zeta basis with diffuse functions (quadruple zeta for CCSD(T)), on ωB97X-D3(BJ) structures, with a shared spin–orbit shift and, unless the value is vertical, zero-point energy. A member may never have been made. Each ion has the lowest form that any start reached. Other isomers weren't searched for, and may lie lower. The check that follows covers only the members that are marked as within it. On 16 measured thresholds of dissociative ionisation (of halomethanes, three hydrides and three carbonyls), ωB97M-V is off by a mean of 0.25 eV (2.1%), which passes the limit of 3% that was set beforehand, as do its trends."], "members": [{"member": "e⁻ + AlH2(SMe) → AlH2⁺ + SMe + 2 e⁻ (X = H)", "ωB97M-V": 10.91, "PBE0-D3(BJ)": 10.97, "r²SCAN-D4": 11.02, "B2GP-PLYP-D3(BJ)": 10.91, "CCSD(T)": 11.0}, {"member": "e⁻ + AlMe2(SMe) → AlMe2⁺ + SMe + 2 e⁻ (X = Me)", "ωB97M-V": 10.0, "PBE0-D3(BJ)": 10.0, "r²SCAN-D4": 10.04, "B2GP-PLYP-D3(BJ)": 10.0, "CCSD(T)": 10.15}, {"member": "e⁻ + AlCl2(SMe) → AlCl2⁺ + SMe + 2 e⁻ (X = Cl)", "ωB97M-V": 11.56, "PBE0-D3(BJ)": 11.59, "r²SCAN-D4": 11.57, "B2GP-PLYP-D3(BJ)": 11.56, "CCSD(T)": 11.64}], "agreement": {"margin": 0.05, "all methods": {"on_each_member's_sign": {"agree": 3, "disagree": 0}, "on_each_pair's_order": {"agree": 3, "disagree": 0}}, "PBE0-D3(BJ) against ωB97M-V": {"on_each_member's_sign": {"agree": 3, "disagree": 0}, "on_each_pair's_order": {"agree": 3, "disagree": 0}, "mean_difference": 0.03, "mean_absolute_difference_as_percent_of_the_mean_size": 0.3, "mean_absolute_difference_in_changes_between_members_as_percent_of_their_mean_size": 3.8}, "r²SCAN-D4 against ωB97M-V": {"on_each_member's_sign": {"agree": 3, "disagree": 0}, "on_each_pair's_order": {"agree": 3, "disagree": 0}, "mean_difference": 0.0533, "mean_absolute_difference_as_percent_of_the_mean_size": 0.5, "mean_absolute_difference_in_changes_between_members_as_percent_of_their_mean_size": 6.4}, "B2GP-PLYP-D3(BJ) against ωB97M-V": {"on_each_member's_sign": {"agree": 3, "disagree": 0}, "on_each_pair's_order": {"agree": 3, "disagree": 0}, "mean_difference": 0.0, "mean_absolute_difference_as_percent_of_the_mean_size": 0.0, "mean_absolute_difference_in_changes_between_members_as_percent_of_their_mean_size": 0.0}, "CCSD(T) against ωB97M-V": {"on_each_member's_sign": {"agree": 3, "disagree": 0}, "on_each_pair's_order": {"agree": 3, "disagree": 0}, "mean_difference": 0.107, "mean_absolute_difference_as_percent_of_the_mean_size": 1.0, "mean_absolute_difference_in_changes_between_members_as_percent_of_their_mean_size": 4.5}}}, {"quantity": "the threshold at 0 K of dissociative attachment, with the electron on what remains, in eV", "methods_and_checks": ["A threshold is the least energy that an electron has to bring for the parts at rest, with no barrier or resonance calculated, and a negative one means that the step gives out energy. Single points in PySCF, in a triple-zeta basis with diffuse functions (quadruple zeta for CCSD(T)), on ωB97X-D3(BJ) structures, with a shared spin–orbit shift and, unless the value is vertical, zero-point energy. A member may never have been made. Each ion has the lowest form that any start reached. Other isomers weren't searched for, and may lie lower. Thresholds of attachment aren't checked against measurements."], "members": [{"member": "e⁻ + AlH2(SMe) → AlH2⁻ + SMe (X = H)", "ωB97M-V": 2.83, "PBE0-D3(BJ)": 2.76, "r²SCAN-D4": 2.8, "B2GP-PLYP-D3(BJ)": 2.92, "CCSD(T)": 2.79}, {"member": "e⁻ + AlMe2(SMe) → AlMe2⁻ + SMe (X = Me)", "ωB97M-V": 3.08, "PBE0-D3(BJ)": 3.03, "r²SCAN-D4": 3.06, "B2GP-PLYP-D3(BJ)": 3.1, "CCSD(T)": 2.99}, {"member": "e⁻ + AlCl2(SMe) → AlCl2⁻ + SMe (X = Cl)", "ωB97M-V": 1.4, "PBE0-D3(BJ)": 1.42, "r²SCAN-D4": 1.53, "B2GP-PLYP-D3(BJ)": 1.5, "CCSD(T)": 1.47}], "agreement": {"margin": 0.05, "all methods": {"on_each_member's_sign": {"agree": 3, "disagree": 0}, "on_each_pair's_order": {"agree": 3, "disagree": 0}}, "PBE0-D3(BJ) against ωB97M-V": {"on_each_member's_sign": {"agree": 3, "disagree": 0}, "on_each_pair's_order": {"agree": 3, "disagree": 0}, "mean_difference": -0.0333, "mean_absolute_difference_as_percent_of_the_mean_size": 1.9, "mean_absolute_difference_in_changes_between_members_as_percent_of_their_mean_size": 5.4}, "r²SCAN-D4 against ωB97M-V": {"on_each_member's_sign": {"agree": 3, "disagree": 0}, "on_each_pair's_order": {"agree": 3, "disagree": 0}, "mean_difference": 0.0267, "mean_absolute_difference_as_percent_of_the_mean_size": 2.5, "mean_absolute_difference_in_changes_between_members_as_percent_of_their_mean_size": 9.5}, "B2GP-PLYP-D3(BJ) against ωB97M-V": {"on_each_member's_sign": {"agree": 3, "disagree": 0}, "on_each_pair's_order": {"agree": 3, "disagree": 0}, "mean_difference": 0.07, "mean_absolute_difference_as_percent_of_the_mean_size": 2.9, "mean_absolute_difference_in_changes_between_members_as_percent_of_their_mean_size": 4.8}, "CCSD(T) against ωB97M-V": {"on_each_member's_sign": {"agree": 3, "disagree": 0}, "on_each_pair's_order": {"agree": 3, "disagree": 0}, "mean_difference": -0.02, "mean_absolute_difference_as_percent_of_the_mean_size": 2.7, "mean_absolute_difference_in_changes_between_members_as_percent_of_their_mean_size": 9.5}}}]}